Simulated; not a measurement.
{"formula": "Cu2GaBS4", "space_group": "I-4", "property": "quasiparticle band gap", "method": {"name": "G₀W₀ from r²SCAN with the DFT code's correction for the incomplete basis, without phonons or spin–orbit coupling, but for the values that name the coupling", "program": "The DFT code, with the basis correction from", "known_error": "In our tests on 40 compounds of Cu, G₀W₀ from r²SCAN with the basis correction and the self-energy's diagonal alone missed 26 measured band gaps by 0.3 eV on average (by 14% in the median) and by 0.8 at worst, and was too wide in 6 and too narrow in 20. It lay from 0.19 eV below to 0.78 eV above the 14 measured optical gaps, which excitons can lower, and differed from them by 7% in the median. Spin–orbit coupling was included in those tests."}, "notes": ["For the gap with spin–orbit coupling, each band edge is moved as the coupling moves it in r²SCAN.", "Excitons absorb light below this gap: by some tens of meV in a covalent semiconductor, by up to several tenths of an eV in an oxide, and by 1 to 4 eV where molecular ions or separate groups, such as NO₂⁻ or VO₄³⁻, hold them."], "values": {"band_gap_eV": 3.14, "gap_type": "direct", "valence_top_at": "Γ", "conduction_bottom_at": "Γ", "least_direct_gap_eV": 3.14, "numerical_error_eV": 0.26, "quasiparticle_weight_at_valence_top": 0.73, "quasiparticle_weight_at_conduction_bottom": 0.79, "gap_between_the_same_states_in_r²SCAN_eV": 2.2, "gap_between_the_same_states_with_bare_exchange_eV": 11.9, "band_gap_with_spin_orbit_eV": 3.13, "least_direct_gap_with_spin_orbit_eV": 3.13}, "structure": {"cell": {"a": 5.138, "c": 9.851}, "sites": [["Cu", "2a", 0, 0, 0], ["Cu", "2c", 0, 0.5, 0.25], ["Ga", "2b", 0, 0, 0.5], ["B", "2d", 0, 0.5, 0.75], ["S", "8g", 0.2185, 0.2778, 0.8627]], "relaxed_in": "r²SCAN", "starting_structure": "a calculated one from the Open Quantum Materials Database"}, "ground_state": {"method": "r²SCAN", "program": "dft", "energy_above_hull_meV_per_atom": 9, "band_gap_eV": 2.2, "magnetic_order": "none"}, "notes_on_the_results": {"notes": ["On 32 k-points, with the screening and the empty bands cut off at 100 eV, G₀W₀'s gap is an unconverged 2.69 eV between the final edge states. Extrapolating the mesh, from 16 and 32 points, changes that by +0.06 eV. The DFT code's own correction for the incomplete basis, taken from two further runs on that finer mesh, one without it and one with it and with the program's own choice of bands and screening cutoff, changes it by +0.39 eV. The numerical error is about ±0.26 eV, mostly from the basis. The basis's share of that error isn't measured for this crystal, but is taken as 40% of the correction, and at least 0.25 eV.", "The compact d levels of Cu converge very slowly with the basis in GW, so where they form a band edge, the gap rests on the DFT code's correction for that basis, and may be off by a few tenths of an eV.", "Spin–orbit coupling changes r²SCAN's gap by under 0.02 eV.", "As is usual, this G₀W₀ takes only the self-energy's diagonal, and linearises the quasiparticle equation. The weights Z are from the runs without the basis correction.", "The DFT code gives the quasiparticle levels and their correction for the basis, and our own scripts extrapolate them in k-points and interpolate them onto a denser mesh of k-points."]}, "run_times": {"this_property": ["G₀W₀@r²SCAN quasiparticle energies with their ground state, 2 runs (8 atoms, 334 bands, 100 eV screening cutoff): 19 s (16 k-points) and 34 s (32 k-points) on 4 vCPUs (AMD EPYC).", "r²SCAN single point with band energies, 2 runs (8 atoms, 75 k-points): 9 s (bands at 4 k-points) and 9 s (bands at 1 k-point) on 4 vCPUs (AMD EPYC).", "G₀W₀@r²SCAN quasiparticle energies without the basis correction, with their ground state (8 atoms, 32 k-points, 334 bands, 100 eV screening cutoff): 34 s on 4 vCPUs (Intel Xeon).", "G₀W₀@r²SCAN quasiparticle energies with the basis correction, with their ground state (8 atoms, 32 k-points, 230 bands, 101 eV screening cutoff): 38 s on 4 vCPUs (Intel Xeon).", "r²SCAN+SOC single point with band energies (8 atoms, 75 k-points, with a search for the band edges over many further k-points): 17 s on 16 vCPUs (AMD EPYC).", "Together these used 14 vCPU-minutes."]}}